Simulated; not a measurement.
{"formula": "Cu2HgIn2S5", "space_group": "Cm", "property": "Seebeck coefficient against doping and temperature", "of": {"carriers": "electrons"}, "method": {"name": "Boltzmann equation at a constant relaxation time, on HSE06's bands with spin–orbit coupling, as our own script fitted them to its levels and r²SCAN's", "program": "The DFT code and BoltzTraP2 26.3.1", "known_error": "In our tests on five undoped semimetals at 300 K, it had the wrong sign in two, and missed the measured coefficients by 8 to 79 μV/K, while it gave another, Fe₂VAl, a false gap of about 1 eV. In later tests with the DFT code on ScAs and WSi₂, whose bands overlap by over 1 eV, it had the right signs, and missed their small coefficients by up to 7 μV/K. In our tests on 16 doped crystals with gaps under 1 eV in r²SCAN, it missed 66 measured coefficients by 20 μV/K in the median, and nine in ten by under 70."}, "notes": ["BoltzTraP2 interpolated the bands from 202 k-points that symmetry leaves distinct, and misses further points near the edges by about 3 meV.", "Each mass is that of one parabolic band with as many electrons and the same conductivity or Seebeck coefficient. Those are of the electrons alone, and count the undoped crystal's own among them.", "The values without an axis are for grains of all orientations side by side. In so low a symmetry the axes are the conductivity's principal ones, which are found anew at each doping and temperature.", "While one sign of carrier conducts, the coefficient depends on how the relaxation time changes with energy, and not on its length. The second set of values has scattering in proportion to the density of states, which in doped crystals missed measurements by more, nearly always falling short, and sometimes had the wrong sign.", "The highest power factor is sought among the dopings of 10¹⁷ to 10²¹ per cm³ that give the coefficient the carriers' own sign, and leave the Fermi level within 0.5 eV of the gap.", "Doping only moves the Fermi level in the static crystal's bands, which is crude at 10²¹ per cm³. Phonon drag and polarons are left out, and whether the crystal can be so doped or so heated isn't calculated.", "The remaining notes are on the crystal's structure and ground state.", "r²SCAN puts Cu's and Ag's filled d levels too high, so such a compound's gap is typically 0.6 to 1.1 eV too narrow, and can close."], "caution": "Some of these results are doubtful; see the notes after them.", "values": {"net_doping_per_cm3": [1e+18, 1e+19, 1e+20, 1e+21], "seebeck_coefficient_microvolt_per_K": {"300 K": [-230, -83, -24, null], "600 K": [-324, -149, -49, null], "900 K": [-361, -200, -74, null]}, "seebeck_coefficient_with_scattering_by_density_of_states_microvolt_per_K": {"300 K": [-176, -44, -4, null], "600 K": [-262, -93, -9, null], "900 K": [-308, -134, -18, null]}, "seebeck_coefficient_by_axis_microvolt_per_K": {"best conducting": {"300 K": [-228, -82, -24, null], "600 K": [-323, -148, -49, null], "900 K": [-365, -199, -73, null]}, "second": {"300 K": [-232, -84, -24, null], "600 K": [-326, -150, -48, null], "900 K": [-374, -200, -72, null]}, "third": {"300 K": [-231, -84, -25, null], "600 K": [-325, -150, -50, null], "900 K": [-343, -200, -75, null]}}, "conductivity_over_relaxation_time_1e18_per_ohm_m_s": {"300 K": [0.21, 1.8, 12, null], "600 K": [0.18, 1.7, 11, null], "900 K": [0.18, 1.5, 11, null]}, "conductivity_over_relaxation_time_by_axis_1e18_per_ohm_m_s": {"best conducting": {"300 K": [0.23, 2.0, 13, null], "600 K": [0.2, 1.8, 12, null], "900 K": [0.2, 1.7, 12, null]}, "second": {"300 K": [0.2, 1.8, 11, null], "600 K": [0.18, 1.6, 11, null], "900 K": [0.17, 1.5, 11, null]}, "third": {"300 K": [0.19, 1.7, 11, null], "600 K": [0.17, 1.5, 11, null], "900 K": [0.17, 1.4, 10, null]}}, "undoped_seebeck_coefficient_microvolt_per_K": {"600 K": -438, "900 K": -306}, "undoped_seebeck_coefficient_with_scattering_by_density_of_states_microvolt_per_K": {"600 K": -615, "900 K": -407}, "undoped_seebeck_coefficient_by_axis_microvolt_per_K": {"best conducting": {"600 K": -195, "900 K": -153}, "second": {"600 K": -513, "900 K": -348}, "third": {"600 K": -667, "900 K": -449}}, "undoped_conductivity_over_relaxation_time_1e18_per_ohm_m_s": {"600 K": 0.0031, "900 K": 0.06}, "undoped_conductivity_over_relaxation_time_by_axis_1e18_per_ohm_m_s": {"best conducting": {"600 K": 0.0034, "900 K": 0.065}, "second": {"600 K": 0.0032, "900 K": 0.063}, "third": {"600 K": 0.0026, "900 K": 0.052}}, "undoped_carriers_of_each_sign_per_cm3": {"600 K": 1.4e+16, "900 K": 3.1e+17}, "fermi_level_above_the_conduction_band_bottom_eV": {"300 K": [0.0, 0.12, 0.44, null], "600 K": [-0.06, 0.1, 0.43, null], "900 K": [-0.14, 0.06, 0.41, null]}, "conductivity_mass_in_electron_masses": {"300 K": [0.14, 0.16, 0.24, null], "600 K": [0.15, 0.17, 0.25, null], "900 K": [0.17, 0.18, 0.26, null]}, "seebeck_mass_in_electron_masses": {"300 K": [0.12, 0.13, 0.18, null], "600 K": [0.13, 0.14, 0.18, null], "900 K": [0.14, 0.15, 0.18, null]}, "highest_power_factor_over_relaxation_time_1e10_W_per_m_K2_s": {"300 K": 1.3, "600 K": 3.8, "900 K": 6.8}, "doping_at_that_power_factor_per_cm3": {"300 K": 4e+18, "600 K": 1e+19, "900 K": 3e+19}, "seebeck_coefficient_at_that_power_factor_microvolt_per_K": {"300 K": -132, "600 K": -133, "900 K": -132}, "gap_of_these_bands_eV": 0.75}, "structure": {"cell": {"a": 20.693, "b": 3.966, "c": 5.594, "beta": 105.4}, "sites": [["Cu", "2a", 0, 0, 0], ["Cu", "2a", 0.1904, 0, 0.1943], ["Hg", "2a", 0.4031, 0, 0.4162], ["In", "2a", 0.5949, 0, 0.6054], ["In", "2a", 0.7924, 0, 0.8068], ["S", "2a", 0.0946, 0, 0.3321], ["S", "2a", 0.2857, 0, 0.526], ["S", "2a", 0.4997, 0, 0.7936], ["S", "2a", 0.6939, 0, 0.9818], ["S", "2a", 0.9012, 0, 0.1216]], "relaxed_in": "r²SCAN", "starting_structure": "a calculated one, made by putting other elements into a structure from the Materials Project or the Crystallography Open Database and relaxing it with the learned potential PET-OMat"}, "ground_state": {"method": "r²SCAN", "program": "dft", "energy_above_hull_meV_per_atom": 13, "magnetic_order": "none"}, "notes_on_the_results": {"notes": ["The bands are r²SCAN's, corrected by a fit to HSE06's own levels at 55 k-points. Near the edges the fit misses a point that is left out of it by about 9 meV, on average.", "The bands have a gap of 0.75 eV, against next to no gap or overlap in r²SCAN with spin–orbit coupling. HSE06 was made self-consistent on a thin k-mesh, which can widen a narrow gap by about 0.05 eV.", "Within 0.3 eV of their bottom, the conduction bands have minima at Γ (one valley). Near the valence band's top the fit misses one of HSE06's own levels by 25 meV.", "If the real crystal has a gap, even HSE06 may leave it too narrow or closed, since the structure was relaxed without one, which can move the bonds that set it.", "The undoped crystal's own electrons and holes change the coefficient by 10 μV/K or more up to 10¹⁸ per cm³ at 900 K, and the second set's often at heavier doping and lower temperature too. Those values hang on the gap, and on giving electrons and holes the same relaxation time.", "The undoped values hang on the gap, and the coefficient above all on the assumption that electrons and holes have the same relaxation time. At 600 K they hold only for a perfect crystal, since a real one's defects can outnumber so few carriers. At 300 K the gap is too wide for the sums to give them.", "A null Seebeck coefficient at one doping is where the Fermi level would lie over 0.5 eV beyond the gap, which wasn't calculated."]}, "run_times": {"this_property": ["r²SCAN+SOC single point with band energies, 6 runs (10 atoms, 288 k-points): from 38 s (bands at 6 k-points) to 78 s (bands at 78 k-points) on 16 vCPUs (AMD EPYC), summing to 5.9 min.", "Gaussian-process model of a hybrid's correction to the bands, 4 runs: 1 to 3 s each on 4 vCPUs (AMD EPYC), summing to 7 s.", "HSE06+SOC single point with band energies, 3 runs (10 atoms, 15 k-points, light settings): from 6.4 min (bands at 15 k-points) to 12 min (bands at 19 k-points) on 16 vCPUs (Intel Xeon), summing to 28 min.", "BoltzTraP2, band interpolation and Boltzmann transport (10 atoms, 12 bands, 202 irreducible k-points): 29 s on 4 vCPUs (AMD EPYC).", "BoltzTraP2, band interpolation and search for valleys (10 atoms, 12 bands, 202 irreducible k-points): 24 s on 4 vCPUs (AMD EPYC).", "Together these used 9.0 vCPU-hours."]}}